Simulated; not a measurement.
{"formula": "Sc4Zr2N3S3", "space_group": "C2/c", "property": "Bader charges", "method": {"name": "r²SCAN, with Bader's analysis of the density", "program": "our DFT code", "known_error": "In our tests on over 100 crystals, our DFT code's and VASP's mean charges of an element differed by 0.01 e in the median, and by about 0.3 e at most, in perchlorates, where our DFT code's match a calculation with all the electrons."}, "notes": ["A Bader charge is not an oxidation state: in a salt it's usually smaller, and in an alloy it also counts how the atoms share the space.", "Our own script averages the atoms' charges, and gives any maximum of the density on a bond between two like atoms of a non-metal or metalloid to those atoms.", "Electrons between the atoms, as in an electride, count as an atom's unless the density has a maximum there."], "values": {"mean_charges_e": {"Sc": 1.69, "Zr": 1.78, "N": -2.0, "S": -1.44}, "mean_basin_volumes_Å3": {"Sc": 9.7, "Zr": 13.0, "N": 14.4, "S": 22.0}}, "structure": {"cell": {"a": 10.094, "b": 5.839, "c": 12.3, "beta": 105.86}, "sites": [["Sc", "8f", 0.1166, 0.0806, 0.1003], ["Sc", "8f", 0.2153, 0.0848, 0.3997], ["Zr", "8f", 0.0509, 0.4164, 0.902], ["N", "4c", 0.25, 0.25, 0], ["N", "8f", 0.0849, 0.2449, 0.4999], ["S", "4e", 0, 0.9179, 0.25], ["S", "8f", 0.1675, 0.4155, 0.2497]], "relaxed_in": "r²SCAN", "starting_structure": "a calculated one from the Open Quantum Materials Database"}, "ground_state": {"method": "r²SCAN", "program": "our DFT code", "energy_above_hull_meV_per_atom": 47, "magnetic_order": "none"}, "run_times": {"this_property": ["Our DFT code, r²SCAN single point with Bader charges (24 atoms, 288 k-points): 28 s on 16 vCPUs (AMD EPYC)."]}}